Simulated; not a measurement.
{"formula": "FePd3Zn2", "space_group": "P4/mmm", "property": "plasma frequency and Fermi velocity", "method": {"name": "r²SCAN", "program": "The DFT code and BoltzTraP2 26.3.1", "known_error": "In our tests on 28 metals, its plasma frequencies missed the measured ones by 13% in the median and were mostly too high, most of all in the magnets Fe and FeSn, at 1.7 and 2.6 times the measured."}, "notes": ["BoltzTraP2 interpolated the bands from 855 irreducible k-points. The sums over the Fermi surface are at 300 K, without spin–orbit coupling. The plasma frequency is Drude's, unscreened. All electrons are taken to have one mean free path λ, which isn't calculated. Correlations that make electrons heavier are left out.", "These are the figures of the magnetic order that is given, and can change much with that order.", "The remaining notes are on the crystal's structure and ground state.", "r²SCAN puts the magnetic metals Cr, Fe and Co too low in energy beside many of their compounds, so one that has been made can seem unstable, most of all where that element is among its competing phases.", "r²SCAN can give a metal moments that are too large, or that the real one lacks, and can choose the wrong order."], "caution": "The crystal's structure or ground state is in some doubt; see the notes after the results.", "values": {"plasma_frequency_eV": 4.94, "rms_fermi_velocity_1e5_m_per_s": 5.65, "resistivity_times_mean_free_path_1e-16_ohm_m2": 13.0}, "structure": {"cell": {"a": 2.833, "c": 10.378}, "sites": [["Fe", "1a", 0, 0, 0], ["Pd", "1d", 0.5, 0.5, 0.5], ["Pd", "2h", 0.5, 0.5, 0.1689], ["Zn", "2g", 0, 0, 0.3345]], "relaxed_in": "r²SCAN", "starting_structure": "a calculated one from the Alexandria database"}, "ground_state": {"method": "r²SCAN", "program": "dft", "energy_above_hull_meV_per_atom": 22, "magnetic_order": "antiferromagnetic", "kind_of_order_is_decided_in_this_method": false}, "notes_on_the_results": {"notes": ["On their own k-mesh, these sums have 0.41 states per eV and atom at the Fermi level.", "The resistivity times λ is 11.8 × 10⁻¹⁶ Ω m² in the ab plane and 16.5 along c, with a harmonic mean of 13.0.", "The remaining notes are on the crystal's structure and ground state.", "The magnetic order is undecided, since the lowest states are too close to rank with confidence."]}, "run_times": {"this_property": ["r²SCAN single point with band energies, 8 runs (12 atoms, 576 k-points, spin-polarised): from 17 s (bands at 155 k-points) to 79 s (bands at 320 k-points) on 16 vCPUs, summing to 5.2 min.", "BoltzTraP2, band interpolation and Boltzmann transport, 4 runs (12 atoms): from 12 s (24 bands, 70 irreducible k-points) to 22 s (22 bands, 855 irreducible k-points) on 4 vCPUs (Intel Xeon), summing to 64 s.", "Together these used 88 vCPU-minutes."]}}